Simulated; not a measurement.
{"formula": "As2O5", "space_group": "P2_12_12_1", "property": "point defect", "of": {"defect": "interstitial As"}, "method": {"name": "HSE06 supercell at one k-point, with the atoms held where r²SCAN left them after a search in PBEsol, and corrected for its size", "program": "VASP 6.6.1, with our DFT code for the band gap and the permittivities, and pydefect 0.10.1 for the correction"}, "notes": ["Charges from +3 to +1 were calculated, in a supercell of 84 atoms whose images lie 9.7 Å apart. There, at one mean-value k-point, away from Γ, VASP relaxed 15 defect structures with PBEsol, and then, with r²SCAN, the best at each charge that the defect held. A relaxation stops, often at its first step in the second functional, once it is predicted to gain under 4 meV more in the first or 8 meV in the second, and that gain is counted. One that runs out of steps may have up to 50 meV left. The size correction (after Kumagai and Oba) uses a static permittivity of 7.9 to 10.5 by axis.", "Each charge's spin was chosen at a k-point that splits degenerate levels, and in PBEsol unless another came close there, so a higher one may be the true one. Only its likeliest places were calculated, so a lower one may have been missed. Only the nearest neighbours are listed, so longer bonds may be left out.", "The remaining notes are on the crystal's structure and ground state.", "The gap in r²SCAN is typically 20 to 30% too narrow, by our tests."], "caution": "Some of these results are doubtful; see the notes after them.", "values": {"host_band_gap_eV": 3.77, "stable_charges": [3, 2, 1, 0], "further_charges_may_be_stable": true, "transition_levels": [{"charges": "+3/+2", "above_valence_band_eV": 2.36, "below_conduction_band_eV": 1.41}, {"charges": "+2/+1", "above_valence_band_eV": 2.68, "below_conduction_band_eV": 1.09}, {"charges": "+1/0", "above_valence_band_eV": 3.7, "below_conduction_band_eV": 0.07, "kind": "shallow donor"}]}, "structure": {"cell": {"a": 4.643, "b": 8.49, "c": 8.692}, "sites": [["As", "4a", 0.1156, 0.0326, 0.284], ["As", "4a", 0.1221, 0.6528, 0.902], ["O", "4a", 0.0492, 0.0049, 0.4748], ["O", "4a", 0.0965, 0.3161, 0.5408], ["O", "4a", 0.1392, 0.1088, 0.7538], ["O", "4a", 0.1755, 0.52, 0.3306], ["O", "4a", 0.2109, 0.2233, 0.2525]], "relaxed_in": "r²SCAN", "starting_structure": "a measured one from the Crystallography Open Database"}, "ground_state": {"method": "r²SCAN", "program": "our DFT code", "energy_above_hull_meV_per_atom": 0, "magnetic_order": "none"}, "notes_on_the_results": {"notes": ["VASP then ran HSE06 on three of the defect's structures and on the perfect cell, with the atoms held. Those are the states that were stable in r²SCAN or might become so, and the hybrid hasn't tested any other charge. The valence-band top is the perfect cell's highest level, moved by r²SCAN's step from its k-point to the true top, and the gap of 3.8 eV is HSE06's by our DFT code.", "As the Fermi level rises through the gap, the defect's charge goes from +3 to +2, then +1, then 0. (+3/+2) lies 2.36 eV above the valence-band top and 1.41 eV below the conduction-band bottom. (+2/+1) lies 2.68 eV above the valence-band top and 1.09 eV below the conduction-band bottom. (+1/0) is shallow: no supercell had that charge, and a hydrogen-like model with a calculated band mass of 0.41 free-electron masses binds it by roughly 0.071 eV. No negative state was found to be stable in the gap.", "Counting from the valence-band top, the study from r²SCAN's energies, in the same gap, has (+3/+2) at 1.91 eV; (+2/+1) unsettled at 3.03 eV; (+1/0) shallow, about 0.071 eV from the conduction-band bottom by a hydrogen-like model. That study's energy at a charge of +2 isn't plain r²SCAN's, whose self-interaction tends to spread a carrier. The trapped electron's energy is taken from its orbital, as calculated in the same structure without that carrier. Not all of that study's levels are settled.", "At a charge of +3, it has 4 O at 1.87 to 2.14 Å. At a charge of +2, with one unpaired electron and 52% of the atoms' spin on one As and one O, it has 3 O at 1.81 to 1.93 Å. At a charge of +1, it has 3 O at 1.82 to 2.04 Å, and one O atom has moved 1.0 Å off its site.", "With self-interaction taken out, the study in r²SCAN traps an electron 1.85 eV from the conduction-band bottom, at a charge of +2. Methods can differ by half an eV or more on such a carrier, even on one structure.", "No run was made at a charge of 0, so a deeper state there isn't ruled out. No run was made at a negative charge, since the search stops where PBEsol shows no level of the defect's own for more electrons, so such a state isn't ruled out. The search stops at a charge of +3, though the defect has more electrons to lose. So a level may be missing where the Fermi level is low.", "A shallow level's depth isn't the hybrid's own, since the model takes its mass and permittivity from the study in r²SCAN. HSE06 often makes so wide a gap too narrow, by a few tenths of an eV or, in the widest, by over 2 eV, so levels may lie further from one edge or both than is given, and one just inside the true gap may be missed."], "on_the_method": {"known_error": "This sort of defect wasn't checked systematically, but donors' levels deeper than 0.1 eV were 0.3 eV from measured ones on average, and anion vacancies' 0.5 eV."}}, "run_times": {"this_property": ["Our DFT code, r²SCAN single point (28 atoms, 45 k-points): 20 s on 4 vCPUs (Intel Xeon).", "Our DFT code, HSE06 single point (28 atoms, 45 k-points): 86 s on 16 vCPUs (AMD EPYC).", "Our DFT code, r²SCAN single point with band energies (28 atoms, 72 k-points, bands at 4 k-points): 37 s on 4 vCPUs (Intel Xeon).", "Our DFT code, r²SCAN DFPT Γ-point phonons, permittivity and Born charges with their ground state (28 atoms, 54 k-points, further k-points of its own for the field's response): 2.8 min on 16 vCPUs (AMD EPYC).", "pydefect, finite-size charge corrections, 29 runs: 2 to 5 s each on 4 vCPUs (AMD EPYC), summing to 69 s.", "Its runs, timed or not, include those on the perfect crystal, and the semilocal search for the defect's structures."]}}